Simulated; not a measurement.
{"series": "O as an interstitial at the grain boundaries of CoSi2 (fluorite)", "what_changes": "the boundary", "about": "These values are gathered from the members' own records, and the series may have further members that aren't given here. A pair of members is compared in the methods that have both. The methods disagree on it if two put it in opposite orders, each by more than any stated margin, and it's otherwise too close to tell if one is within that margin. Signs are counted likewise. A percentage is null where the mean size is within the margin. Agreement between methods doesn't show that they're right.", "quantities": [{"quantity": "segregation energy, in eV: the guest's lowest form at the boundary less its lowest in the bulk, so negative where it's bound", "methods_and_checks": ["r²SCAN relaxations, from a learned potential's search, with the other methods as single points on those structures, scaled to their own lattices. They're at 0 K, with one guest in a small periodic cell. A guest is kept to its named sort of site, in the bulk too, though it may prefer another. In our tests on 6 cases in conducting compounds, twice the area moved the lowest segregation energy by 0.03 eV on average (3% of the mean size, and at most 0.05 eV), and the change in the work of separation by 0.02 eV on average (2% of the mean size, and at most 0.03 eV). Harder searches on other potentials found a form over 0.05 eV lower, in the bulk or at the boundary, in 1 of 20 random cases, and on the faces in 1 of 20. The wider cells were of NiAl, RuAl and TiN, the searches were in those, ZrN and TaN, and neither had a silicide or an antisite. An added guest in a conducting compound has many forms. Too few measurements could be compared to pass or fail our segregation energies in conducting compounds. Against the only one, a loosely measured free energy in NiAl, r²SCAN bound the guest too strongly, by 438% of the measured size."], "members": [{"member": "Σ3 (112)[1-10] symmetric tilt boundary", "r²SCAN": -1.28, "PBEsol": -1.46, "RPBE": -1.29}, {"member": "Σ9 (221)[1-10] symmetric tilt boundary", "r²SCAN": -1.18, "PBEsol": -1.23, "RPBE": -1.25}, {"member": "Σ11 (113)[1-10] symmetric tilt boundary", "note": "In a form that counts at the boundary, the pushed Co atom lies 4.8 Å from the guest. So they're nearly two separate defects, which may gain more by parting further than was allowed.", "r²SCAN": -1.24, "PBEsol": -1.34, "RPBE": -1.18}, {"member": "Σ5 (310)[001] symmetric tilt boundary", "r²SCAN": -1.5, "PBEsol": -1.48, "RPBE": -1.46}], "agreement": {"margin": 0.05, "all methods": {"on_each_member's_sign": {"agree": 4, "disagree": 0}, "on_each_pair's_order": {"agree": 2, "disagree": 1, "too_close_to_tell": 3}}, "PBEsol against r²SCAN": {"on_each_member's_sign": {"agree": 4, "disagree": 0}, "on_each_pair's_order": {"agree": 4, "disagree": 0, "too_close_to_tell": 2}, "mean_difference": -0.0775, "mean_absolute_difference_as_percent_of_the_mean_size": 6.7, "mean_absolute_difference_in_changes_between_members_as_percent_of_their_mean_size": 65.0}, "RPBE against r²SCAN": {"on_each_member's_sign": {"agree": 4, "disagree": 0}, "on_each_pair's_order": {"agree": 3, "disagree": 1, "too_close_to_tell": 2}, "mean_difference": 0.005, "mean_absolute_difference_as_percent_of_the_mean_size": 3.5, "mean_absolute_difference_in_changes_between_members_as_percent_of_their_mean_size": 44.0}}}, {"quantity": "change in the ideal work of separation, in eV for each guest, when the boundary is parted into two free faces, with the guest in its lowest form on or just under either face", "methods_and_checks": ["r²SCAN relaxations, from a learned potential's search, with the other methods as single points on those structures, scaled to their own lattices. They're at 0 K, with one guest in a small periodic cell. A guest is kept to its named sort of site, in the bulk too, though it may prefer another. In our tests on 6 cases in conducting compounds, twice the area moved the lowest segregation energy by 0.03 eV on average (3% of the mean size, and at most 0.05 eV), and the change in the work of separation by 0.02 eV on average (2% of the mean size, and at most 0.03 eV). Harder searches on other potentials found a form over 0.05 eV lower, in the bulk or at the boundary, in 1 of 20 random cases, and on the faces in 1 of 20. The wider cells were of NiAl, RuAl and TiN, the searches were in those, ZrN and TaN, and neither had a silicide or an antisite. An added guest in a conducting compound has many forms. Too few measurements could be compared to pass or fail our changes to cohesion in conducting compounds. r²SCAN had the right sign for 0 of 2 guests that mechanical tests find to strengthen NiAl's boundaries, or for 2 of 2 with the guest left where the cut finds it. No other compound was checked."], "members": [{"member": "Σ3 (112)[1-10] symmetric tilt boundary", "note": "So its faces are metastable, and the value of a guest that disturbs them is unsure by up to about 0.9 eV.", "r²SCAN": -1.42, "PBEsol": -1.19, "RPBE": -1.4}, {"member": "Σ9 (221)[1-10] symmetric tilt boundary", "r²SCAN": -1.66, "PBEsol": -1.62, "RPBE": -1.48}, {"member": "Σ11 (113)[1-10] symmetric tilt boundary", "note": "In a form that counts at the boundary, the pushed Co atom lies 4.8 Å from the guest. So they're nearly two separate defects, which may gain more by parting further than was allowed. In a form that counts on the faces, the pushed Co atom lies 5.5 Å from the guest. So they're nearly two separate defects, which may gain more by parting further than was allowed. In r²SCAN, on the faces, the cell without the guest is magnetic, which may be an artefact. So its faces are metastable, and the value of a guest that disturbs them is unsure by up to about 0.6 eV.", "r²SCAN": -1.67, "PBEsol": -1.58, "RPBE": -1.73}, {"member": "Σ5 (310)[001] symmetric tilt boundary", "note": "In a form that counts on the faces, the pushed Si atom lies 4.5 Å from the guest. So they're nearly two separate defects, which may gain more by parting further than was allowed. In r²SCAN and RPBE, on the faces, the cell without the guest is magnetic, which may be an artefact. So its faces are metastable, and the value of a guest that disturbs them is unsure by up to about 0.6 eV. ", "r²SCAN": -1.73, "PBEsol": -2.0, "RPBE": -1.94}], "agreement": {"margin": 0.05, "all methods": {"on_each_member's_sign": {"agree": 4, "disagree": 0}, "on_each_pair's_order": {"agree": 5, "disagree": 0, "too_close_to_tell": 1}}, "PBEsol against r²SCAN": {"on_each_member's_sign": {"agree": 4, "disagree": 0}, "on_each_pair's_order": {"agree": 5, "disagree": 0, "too_close_to_tell": 1}, "mean_difference": 0.0225, "mean_absolute_difference_as_percent_of_the_mean_size": 9.7, "mean_absolute_difference_in_changes_between_members_as_percent_of_their_mean_size": 164.9}, "RPBE against r²SCAN": {"on_each_member's_sign": {"agree": 4, "disagree": 0}, "on_each_pair's_order": {"agree": 5, "disagree": 0, "too_close_to_tell": 1}, "mean_difference": -0.0175, "mean_absolute_difference_as_percent_of_the_mean_size": 7.3, "mean_absolute_difference_in_changes_between_members_as_percent_of_their_mean_size": 133.0}}}]}